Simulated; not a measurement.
{"film": "PtSi", "face": "PtSi(011)", "precursor": "PtCl2(CO)2", "co_reactants": ["SiH2I2"], "about": "A calculated cycle of thermal atomic layer deposition (ALD), in growth on one face of the film itself, so it says nothing of nucleation on another material. Its values are calculated, and use a measurement only where they say so. The precursor and the process may never have been tried, and volatility wasn't calculated. * marks an adsorbed species, (g) a gas and (s) a solid. Formulas show which atoms are joined, and no multiple bonds.", "caveat": "In rev-vdW-DF2's tests of this slab with Cl, CO and an adatom, a finer k-mesh than the energies' moved an energy of adsorption by up to 0.02 eV (1.4%), and more held layers by 0.11 eV (9.7%), where the percentages are of those energies' mean size.", "series": ["Thermal ALD on PtSi(011) with SiH2I2, in which the metal's precursor changes", "Thermal ALD on PtSi(011) from PtCl2(CO)2, in which the co-reactant changes", "Thermal ALD from PtCl2(CO)2 and SiH2I2, in which the film or its face changes"], "conditions": "PtCl2(CO)2 at 10 Pa for 2 s, then SiH2I2 at 100 Pa for 10 s, each followed by 5 s in vacuum.", "method": {"slab": "The slab was cut from the crystal at rev-vdW-DF2's lattice (a = 5.657, b = 3.626, c = 5.967 Å), and is 8.2 Å thick, with its lowest 50% of atoms held and Si outermost. In rev-vdW-DF2 it had the lowest surface energy of 37 endings of 9 low-index faces that aren't polar, each in its smallest cell, at chemical potentials midway between those of the film's equilibria with its two neighbouring solids.", "dft": "Plane-wave PAW DFT in our DFT code. Each adsorbed fragment and each step was calculated alone on a slab about 11 to 14 Å wide. Learned potentials proposed poses and paths, and rev-vdW-DF2 gave the structures and the adsorbates' harmonic vibrations. r²SCAN+rVV10, optB88-vdW and RPBE are single points on those. optB88-vdW is close kin to rev-vdW-DF2, so their agreement shows little. RPBE has no dispersion, and can leave a molecule unbound on those structures, which acts as a false barrier to its landing, so its kinetics means little for bulky precursors.", "network": "The steps were listed by rule: the loss of each ligand, the scissions of small fragments, chosen transfers of H and of ligands, and the ways to volatile products. A step outside that list may be faster. A metal complex or silane that any of our cycles doses is taken only in the pose in which it lands, even where a step makes it on the face. Some have a form that is lower by 0.2 to about 2 eV, so such a step can be far too slow. No step here joins C* to C2*, which can matter. ", "rates": "Harmonic transition-state theory, on the adsorbates' own modes less a saddle's lowest, with those under 50 cm⁻¹ raised to that, and ideal gases with their full entropy. There's no tunnelling, and equivalent paths count once. Diffusion and a molecule's landing in its adsorbed state are assumed to have no barrier. An atom joins or leaves a solid, with no barrier, as a bare adatom. On a flat face a lone one usually lies well above the solid, so the last ligand may leave more easily at a real step or island. A metal atom can also do so with one of the face's O, as at a kink, and in a further run with one halogen. Either can give etching, which may or may not be real. Where DFT's layers of a compound film's own elements, or of Al or Zn, gather into islands, atoms also pass straight between those and the solids, which can speed etching as well as growth, though a step's values are a lone adatom's. Other atoms first have to leave theirs.", "simulation": "Our own mean-field rate equations, with 15 sites a nm² and nothing fitted to measurements, ran from the clean face for up to 100 cycles. Residues can go on building up for thousands, so even a growth that isn't marked as still changing may later fall, or stop. By-products never return, one with a metal, Si or B but no C or H leaves no faster than its vapour pressure in that functional allows (where it isn't also a reactant, and the calculated solids and 100 Pa of O2 can make it up; RPBE's is often many powers of ten above the others', and can give false etching), and the face keeps its structure. In a cycle, residues stay on top and block the face, and a solid that their chemical potentials favour is only noted. The precursor was also run by itself, on the steps that all its cycles on this face share, and once more with its metal's carbides, nitrides, oxides and phosphides free to grow and one atomic layer of the film within reach. Any carbon of its own can also become graphite, with no barrier, in a third such run, and in no other. In those three its own O, and its N except on a nitride, are crowded as its other fragments are. No other solid has a surface of its own, so the model can miss the growth of an oxide that ends a real window. The cycles ended sooner only where they repeated exactly, or were very slow to integrate. Any others are marked as still changing if their deposit varied by over 5% plus 0.005 atoms a nm² in the last 30, unless they swing. A swing's mean can depend on the time steps. The metal and each calculated compound of the film's two elements can grow, with no barrier to nucleation or to mixing, though a bare metal atom reaches a compound only through its pure solid, and one atomic layer of the earlier film can react in each cycle, or in the whole of a reactant's run by itself. Many windows rest on that depth. Pt2Si3 is left out, as it's unstable to PtSi and Si at 300 °C in all four functionals. Si or B that nothing takes up stays adsorbed, so its dose limits itself by assumption. Bare foreign adatoms that are under 1e-20 a site name no solid, unless the face also holds islands of them, or bare carbon chains. A gas whose solids weren't calculated is assumed to have another halide's vapour pressure: PtCl2 takes PtI2's. In rev-vdW-DF2 at 300 °C, 37 pairs of one metal's like chlorides, bromides and iodides, of which at least one was under 100 Pa, differed by a mean 0.8 powers of ten (6% of the free energy of vaporisation), and Mo's and Rh's fluorides by up to 4.", "crowding": "A fragment's binding weakens as in DFT's layers of it, or of one with the same two or more atoms other than H, and steeply beyond the densest, which a small cell can make too sharp for a large ligand. Any other, and NH3, is raised by the layer's spreading pressure times its van der Waals footprint, and if it's volatile by at most its binding. Any attraction in DFT's layers is left out, unless single atoms gather into islands. A gas with a calculated vapour pressure counts as volatile above 1e-4 Pa, a sharp switch that can itself start or stop the growth. Only this cycle's own layers lend their curves, so another cycle on this face may crowd the same fragment differently. A molecule that may lie on top of the layer takes almost no room, so one that evaporates slowly can pile up past a layer. A metal complex's saddle is raised as its reactants are, and any other by the mean of its two sides. There are no hydrogen bonds between unlike species, so NH3 and H2O are hindered too much. In 5678 of our rev-vdW-DF2 calculations of a fragment or a saddle in a layer of another, made after this rule was chosen, the mean rise was 0.52 eV, and 0.80 eV by this rule, whose mean error was 0.50 eV (77% of the rises' mean size). 40% of those layers were of O, CO, Cl or F, and 75% on pure metals. A full layer can jam, since a step's products need their whole size in it, which can give a false lack of growth. Growth can be very sensitive to those sizes: making one residue 7% smaller cut one cycle's a hundredfold, and giving fragments that differ only in H their own sizes, in place of one, moved some onsets by over 200 K, in several functionals alike. The model also assumes that H crowds only H, that bare metal atoms crowd only each other, that a co-reactant's own O, N, halogen, Si, B, Al or Zn species crowd only each other (but for O beside a halide or oxide precursor), and that all the rest crowd each other. In DFT's layers those groups do crowd each other. The assumption stands in for a real layer's defects and for reactions on top of it, so the groups' amounts can add up to more than a real face holds. One further run has a single group."}, "checks_against_measurements": ["This model missed our pass mark against published processes (70% of each outcome right, and temperatures within 50 K, better than guessing their median and 75% in order). So did an earlier version, whose cases guided its changes. It ran at its own doses, on flat faces, and is fitted to no case, but wasn't built blind to any. Growth counted, self-limited or not, at any temperature that the paper tried, unless one foreign solid stayed favoured. The figures are rev-vdW-DF2's. Its new cases are too few for a pass. Of 6 processes that grew the metal, it grew it in 3, but all of those are just old cases with one more dose. In 6 that grew an oxide or a nitride, it grew no metal, but nothing else either. For 7 precursors, its temperatures of decomposition were a mean 219 K from the published ones (42% of the absolute temperature; +162 K with its sign), or 120 K (23%; +40 K) if their carbon can become graphite, against 85 K for guessing their median. Many of the published ones are only upper bounds, and one is disputed. On the old cases, which are no test of the changes, it grew the metal in 19 of the 24 that did (RPBE in 4, and rev-vdW-DF2 in 2 if every adsorbate crowds every other), and wrongly in 3 of the 11 that didn't. It was off by 78 K (16%; +58 K) in 18 lowest reported temperatures of growth, against 47 K for guessing, and by 267 K (50%; +255 K) in 8 of decomposition, or 126 K (24%; +37 K) with graphite, against 86 K. Temperatures outside 50 to 650 °C count as those ends, and without graphite 9 of the 15 precursors didn't decompose below 650 °C. Most of the processes that grew the metal burn the ligands of Ru, Rh or Ir, and none confirms the model's growth from a chloride, or of a silicide or an aluminide.", "Against the tabulated enthalpies of 26 whole reactions of 12 precursors (halides, carbonyls and RuO₄), for each molecule of precursor, the mean absolute error was 1.57 eV (47% of the mean size) in rev-vdW-DF2, 1.59 (47%) in r²SCAN+rVV10, 1.94 (57%) in optB88-vdW and 1.76 (52%) in RPBE. Every one was too far uphill in every method, so the methods' spread doesn't show this error. VASP repeated three of them in all but RPBE, and was a further 0.05 to 0.36 eV uphill (2% to 13% of the error). In rev-vdW-DF2, 93 differences between them of over 0.3 eV (5.1 on average) were 15% off, and 95% had the right sign. So rev-vdW-DF2 missed our pass mark (0.5 eV and 15%). For 3 that burn two precursors' ligands, the mean absolute error was 5.53 eV (8.9% of the mean size) in rev-vdW-DF2, 4.46 (7.1%) in r²SCAN+rVV10, 5.67 (9.1%) in optB88-vdW and 4.88 (7.8%) in RPBE. So rev-vdW-DF2 missed our pass mark (the same).", "Against 15 barriers of small molecules on Ru, Rh, Ir and NiAl, derived from measurements (three are those of functionals that match molecular beams, one of them RPBE), the mean absolute error was 0.41 eV (46% of the mean size) in rev-vdW-DF2, 0.50 (55%) in r²SCAN+rVV10, 0.35 (39%) in optB88-vdW and 0.16 (18%) in RPBE. On average rev-vdW-DF2 put the 7 from the gas 0.56 eV (77%) too low, the 5 splittings on the surface 0.29 eV (31%) too low and the 3 recombinations 0.28 eV (22%) too high. In rev-vdW-DF2, 29 differences between them of over 0.2 eV (0.87 on average) were 58% off, and 86% had the right sign. So rev-vdW-DF2 missed our pass mark (0.2 eV and 25%, with differences under 50% off and 85% right in sign). RPBE met it. Trends between faces are barely tested. No measured case had a halogen, a precursor or a large ligand, or was on Mo or a silicide.", "Against 9 binding energies of H, O and small molecules on Ru, Rh and Ir, derived from measurements, the mean absolute error was 0.33 eV (29% of the mean size) in rev-vdW-DF2, 0.49 (43%) in r²SCAN+rVV10, 0.33 (29%) in optB88-vdW and 0.29 (25%) in RPBE. In rev-vdW-DF2, all of them were too strong. RPBE's error is mostly that of NH₃ and two alkanes, which it binds too weakly or not at all. In rev-vdW-DF2, 7 differences between them of over 0.2 eV (0.61 on average) were 25% off, and 100% had the right sign. So rev-vdW-DF2 missed our pass mark (0.2 eV and 25%, with differences under 50% off and 85% right in sign). Trends between faces are barely tested. No measured case had a halogen, a precursor or a large ligand, or was on Mo or a compound."], "this_network": {"fragments": 81, "steps": {"with a saddle": 117, "with no saddle on their lowest proposed path": 4, "with an estimated top": 6, "dropped, since a fragment of theirs falls apart by itself": 3, "left out for want of a value": 1}, "layers": 17, "left_out": ["SiI* + H* → HI* + Si*"]}, "how_steps_are_given": "Each functional's list is the reaction energy and the barrier (electronic, in eV), and log10 of the rate constant per second at 200, 300 and 400 °C. All are for the bare face, and count from reactants that lie apart, so crowding changes them. A rate is the constant times each reactant's coverage, and a landing's is for one site at its dose's pressure. The bonds and the prefactor are rev-vdW-DF2's, and the prefactor goes with the electronic barrier at 300 °C. The lists of fastest steps rank only scissions, chosen transfers and desorption, and not additions or most other reverse steps, which may be faster.", "cycle": {"simulation": "rev-vdW-DF2's at 375 °C", "outcome": "self-limited growth, off the film's composition", "its last cycle's balance for each Pt atom, to two figures, without traces but with side reactions, which an endless supply of gas can make huge": "PtCl2(CO)2(g) + SiH2I2(g) → 0.0052 Pt6Si5(s) + 0.48 Pt2Si(s) + 0.36 SiCl4(g) + 0.17 SiCl2(g) + 2 CO(g) + 0.85 H2(g) + 0.92 I2(g) + 0.21 HCl(g) + 0.16 HI(g) + 0.065 I(g)", "doubt": "For its gases to leave at 375 °C, the model's crowding has to weaken their binding: I2's by at least 1.0 eV. On a real face they may stay, or react in another way.", "route": "One closed route along that cycle's net flows, for one unit of Pt2Si. Others run beside it, so its net reaction needn't be the balance.", "net": {"reaction": "2 PtCl2(CO)2(g) + 2 SiH2I2(g) → Pt2Si(s) + SiCl4(g) + 4 CO(g) + 2 H2(g) + 2 I2(g)", "electronic energy, and free energy at 200, 300 and 400 °C with each gas at 1 bar, in eV": {"rev-vdW-DF2": [-0.42, -3.48, -4.06, -4.63], "r²SCAN+rVV10": [-0.4, -3.46, -4.04, -4.61], "optB88-vdW": [-0.4, -3.46, -4.03, -4.6], "RPBE": [0.2, -2.86, -3.44, -4.0]}, "agreement": "The functionals agree on the sign at 300 °C, where they differ by up to 0.62 eV, or 16% of its mean size.", "by_other_methods": {"about": "Enthalpy at 298 K, partly from measurement. The gases and the solid's free atoms are in each method, in Gaussians, with rev-vdW-DF2's vibrations. The atoms condense by their elements' measured enthalpies of sublimation (CRC Handbook, 2000), and a compound forms from its elements in rev-vdW-DF2. It has no spin–orbit coupling, whose lowering of a heavy atom would put deposition further downhill. No rate or simulation uses it. Against the tabulated enthalpies of 12 reductions of gaseous halides and oxides by H₂, the mean absolute error was 0.46 eV (20% of the mean size) in ωB97M-V, 0.55 (23%) in ωB97M(2) and 0.35 (15%) in CCSD(T). So ωB97M-V missed our pass mark (0.5 eV and 15%). On the 26 reactions by which the slabs' methods were checked, the mean absolute error was 0.72 eV (21% of the mean size) in ωB97M-V, 0.85 (25%) in ωB97M(2) and 0.32 (9.4%) in CCSD(T). On the 3 that burn ligands, the mean absolute error was 1.68 eV (2.7% of the mean size) in ωB97M-V, 1.68 (2.7%) in ωB97M(2) and 0.32 (2.1%) in CCSD(T) (on the 1 that gave a value). No scored case had Rh or Ir.", "enthalpy_at_25_°C_eV": {"CCSD(T)": -2.08, "ωB97M-V": -2.67, "ωB97M(2)": -1.58}}}, "doses": [{"dose": "PtCl2(CO)2", "sum": "1/5 Pt6Si5(s) + 2 PtCl2(CO)2(g) → 16/5 Pt* + SiCl4(g) + 4 CO(g)", "steps": [{"step": "PtCl2(CO)2(g) → PtCl2(CO)2*", "times": "2", "rev-vdW-DF2": [-1.77, 0.0, 3.7, 3.6, 3.6], "r²SCAN+rVV10": [-2.07, 0.0, 3.7, 3.6, 3.6], "optB88-vdW": [-1.81, 0.0, 3.7, 3.6, 3.6], "RPBE": [-0.18, 0.0, 1.0, 0.9, 0.8]}, {"step": "PtCl2(CO)2* → Pt(CO)2* + 2 Cl*, with no saddle by assumption", "times": "2", "note": "Many starts of PtCl2(CO)2* fell apart as they relaxed on the learned potential PET-MAD, so the simulation lets it split and rejoin with no saddle, beside any path that has one. DFT didn't test that.", "reaction_energy_eV": {"rev-vdW-DF2": -2.69, "r²SCAN+rVV10": -3.08, "optB88-vdW": -2.63, "RPBE": -3.33}}, {"step": "Pt(CO)2* → Pt(CO)* + CO*", "times": "2", "rev-vdW-DF2": [0.31, 0.62, 5.8, 6.9, 7.7], "r²SCAN+rVV10": [0.28, 0.75, 4.4, 5.8, 6.7], "optB88-vdW": [0.3, 0.6, 6.0, 7.1, 7.9], "RPBE": [0.2, 0.75, 4.4, 5.8, 6.7], "bonds_at_the_saddle": "Pt–C 2.75 Å", "log10_prefactor": 12.4}, {"step": "Pt(CO)* → Pt* + CO*", "times": "2", "rev-vdW-DF2": [1.42, 1.52, -3.3, -0.5, 1.4], "r²SCAN+rVV10": [1.51, 1.63, -4.5, -1.5, 0.6], "optB88-vdW": [1.4, 1.51, -3.3, -0.5, 1.4], "RPBE": [1.72, 1.84, -6.7, -3.4, -1.0], "bonds_at_the_saddle": "Pt–C 2.82 Å", "log10_prefactor": 12.8}, {"step": "1/5 Pt6Si5(s) → 6/5 Pt(s) + Si*", "reaction_energy_eV": {"rev-vdW-DF2": 1.69, "r²SCAN+rVV10": 1.78, "optB88-vdW": 1.67, "RPBE": 1.7}}, {"step": "CO* → CO(g)", "times": "4", "rev-vdW-DF2": [0.64, 0.64, 9.2, 10.2, 10.9], "r²SCAN+rVV10": [0.78, 0.78, 7.7, 9.0, 9.9], "optB88-vdW": [0.61, 0.61, 9.5, 10.5, 11.1], "RPBE": [0.34, 0.34, 12.4, 12.8, 13.1], "log10_prefactor": 15.9}, {"step": "Pt(s) → Pt*", "times": "6/5", "reaction_energy_eV": {"rev-vdW-DF2": 0.51, "r²SCAN+rVV10": 0.51, "optB88-vdW": 0.49, "RPBE": 0.42}}, {"step": "Cl* + Si* → SiCl*", "rev-vdW-DF2": [0.25, 0.6, 6.0, 7.1, 7.9], "r²SCAN+rVV10": [0.47, 0.91, 2.8, 4.4, 5.6], "optB88-vdW": [0.22, 0.58, 6.2, 7.3, 8.1], "RPBE": [0.34, 0.79, 4.0, 5.5, 6.5], "bonds_at_the_saddle": "Si–Cl 2.35 Å", "log10_prefactor": 12.4}, {"step": "SiCl* + Cl* → SiCl2*", "rev-vdW-DF2": [0.47, 0.84, 3.8, 5.4, 6.5], "r²SCAN+rVV10": [0.6, 0.95, 2.7, 4.4, 5.6], "optB88-vdW": [0.43, 0.85, 3.8, 5.3, 6.4], "RPBE": [0.52, 0.99, 2.2, 4.0, 5.3], "bonds_at_the_saddle": "Si–Cl 3.04 Å", "log10_prefactor": 12.8}, {"step": "SiCl2* + Cl* → SiCl3*", "rev-vdW-DF2": [0.36, 0.73, 4.9, 6.2, 7.2], "r²SCAN+rVV10": [0.33, 0.81, 4.0, 5.5, 6.5], "optB88-vdW": [0.31, 0.72, 4.9, 6.2, 7.2], "RPBE": [0.18, 0.88, 3.2, 4.8, 6.0], "bonds_at_the_saddle": "Si–Cl 2.69 Å", "log10_prefactor": 12.6}, {"step": "SiCl3* + Cl* → SiCl4*", "rev-vdW-DF2": [1.49, 2.01, -8.9, -5.1, -2.5], "r²SCAN+rVV10": [1.73, 2.28, -11.8, -7.5, -4.5], "optB88-vdW": [1.45, 1.99, -8.7, -5.0, -2.4], "RPBE": [1.35, 2.14, -10.2, -6.2, -3.4], "bonds_at_the_saddle": "Si–Cl 2.13 Å", "log10_prefactor": 12.6}, {"step": "SiCl4* → SiCl4(g)", "rev-vdW-DF2": [0.39, 0.39, 12.2, 12.7, 13.0], "r²SCAN+rVV10": [0.44, 0.44, 11.6, 12.2, 12.6], "optB88-vdW": [0.51, 0.51, 10.9, 11.6, 12.1], "RPBE": [-0.24, 0.0, 13.0, 13.1, 13.1], "log10_prefactor": 16.1}]}, {"dose": "SiH2I2", "sum": "16/5 Pt* + 2 SiH2I2(g) → 1/5 Pt6Si5(s) + Pt2Si(s) + 2 H2(g) + 2 I2(g)", "steps": [{"step": "SiH2I2(g) → SiH2I2*", "times": "2", "rev-vdW-DF2": [-0.58, 0.0, 4.7, 4.6, 4.6], "r²SCAN+rVV10": [-0.65, 0.0, 4.7, 4.6, 4.6], "optB88-vdW": [-0.67, 0.0, 4.7, 4.6, 4.6], "RPBE": [0.29, 0.29, -2.8, -2.0, -1.4]}, {"step": "SiH2I2* → SiH2I* + I*", "times": "2", "rev-vdW-DF2": [-1.48, 0.1, 11.9, 12.0, 12.1], "r²SCAN+rVV10": [-1.73, 0.08, 12.0, 12.1, 12.2], "optB88-vdW": [-1.43, 11.3, 11.5, 11.7], "RPBE": [-1.57, 0.14, 11.4, 11.6, 11.8], "bonds_at_the_saddle": "Si–I 2.72 Å", "log10_prefactor": 12.8}, {"step": "SiH2I* → SiH2* + I*", "times": "2", "rev-vdW-DF2": [-0.34, 0.21, 10.4, 10.7, 11.0], "r²SCAN+rVV10": [-0.45, 0.31, 9.3, 9.9, 10.3], "optB88-vdW": [-0.3, 0.27, 9.8, 10.2, 10.6], "RPBE": [-0.16, 0.5, 7.3, 8.2, 8.9], "bonds_at_the_saddle": "Si–I 2.94 Å", "log10_prefactor": 12.6}, {"step": "SiH2* → SiH* + H*", "times": "2", "rev-vdW-DF2": [-0.39, 0.61, 7.3, 8.3, 9.0], "r²SCAN+rVV10": [-0.42, 0.65, 6.9, 8.0, 8.7], "optB88-vdW": [-0.35, 0.68, 6.6, 7.7, 8.5], "RPBE": [-0.4, 0.62, 7.3, 8.3, 9.0], "bonds_at_the_saddle": "Si–H 1.89 Å", "log10_prefactor": 13.7}, {"step": "SiH* → Si* + H*", "times": "2", "rev-vdW-DF2": [-0.32, 0.44, 9.1, 9.8, 10.3], "r²SCAN+rVV10": [-0.53, 0.49, 8.6, 9.4, 9.9], "optB88-vdW": [-0.29, 0.46, 8.8, 9.6, 10.1], "RPBE": [-0.44, 0.46, 8.8, 9.6, 10.1], "bonds_at_the_saddle": "Si–H 1.93 Å", "log10_prefactor": 13.6}, {"step": "2 H* → H2*", "times": "2", "rev-vdW-DF2": [1.23, 1.66, -3.5, -0.6, 1.4], "r²SCAN+rVV10": [1.59, 1.9, -6.1, -2.7, -0.3], "optB88-vdW": [1.2, 1.7, -4.0, -1.0, 1.1], "RPBE": [1.2, 1.7, -3.9, -0.9, 1.2], "bonds_at_the_saddle": "H–H 0.98 Å", "log10_prefactor": 14.0}, {"step": "H2* → H2(g)", "times": "2", "rev-vdW-DF2": [0.05, 0.05, 11.8, 11.7, 11.6], "r²SCAN+rVV10": [0.05, 0.05, 11.8, 11.8, 11.7], "optB88-vdW": [0.07, 0.07, 11.6, 11.5, 11.5], "RPBE": [-0.01, 0.0, 12.4, 12.3, 12.1], "log10_prefactor": 12.2}, {"step": "2 I* → I2(g)", "times": "2", "note": "No minimum was found for I2*, whose pieces stand for it.", "rev-vdW-DF2": [3.22, 3.22, -18.0, -12.2, -8.1], "r²SCAN+rVV10": [3.68, 3.68, -23.0, -16.3, -11.6], "optB88-vdW": [3.24, 3.24, -18.3, -12.4, -8.3], "RPBE": [2.63, 2.63, -11.8, -7.1, -3.8], "log10_prefactor": 16.1}, {"step": "Pt* → Pt(s)", "times": "16/5", "reaction_energy_eV": {"rev-vdW-DF2": -0.51, "r²SCAN+rVV10": -0.51, "optB88-vdW": -0.49, "RPBE": -0.42}}, {"step": "6/5 Pt(s) + Si* → 1/5 Pt6Si5(s)", "reaction_energy_eV": {"rev-vdW-DF2": -1.69, "r²SCAN+rVV10": -1.78, "optB88-vdW": -1.67, "RPBE": -1.7}}, {"step": "Pt(s) + Si* → PtSi(s)", "times": "2", "reaction_energy_eV": {"rev-vdW-DF2": -1.54, "r²SCAN+rVV10": -1.6, "optB88-vdW": -1.52, "RPBE": -1.53}}, {"step": "2 PtSi(s) → Pt2Si(s) + Si*", "reaction_energy_eV": {"rev-vdW-DF2": 0.81, "r²SCAN+rVV10": 0.72, "optB88-vdW": 0.77, "RPBE": 0.7}}]}]}, "competing_reactions": {"fastest_steps_of_each_reactant_and_ligand": {"PtCl2(CO)2*": [{"step": "PtCl2(CO)2* → PtCl(CO)2* + Cl*", "note": "Its lowest proposed path had no saddle. Any further barrier is the height of a pose on that path over the lowest one.", "rev-vdW-DF2": [-1.25, 0.0, 13.0, 13.1, 13.1], "r²SCAN+rVV10": [-1.48, 0.0, 13.0, 13.1, 13.1], "optB88-vdW": [-1.25, 0.0, 13.0, 13.1, 13.1], "RPBE": [-1.7, 0.0, 13.0, 13.1, 13.1], "log10_prefactor": 13.1}, {"step": "PtCl2(CO)2* → Pt(CO)2* + 2 Cl*, with no saddle by assumption", "values": "as above"}, {"step": "PtCl2(CO)2* → PtCl2(CO)* + CO*", "note": "Its top isn't a converged saddle, but is held where a learned potential's was.", "rev-vdW-DF2": [-0.44, 11.3, 11.6, 11.8], "r²SCAN+rVV10": [-0.62, 0.07, 12.2, 12.3, 12.4], "optB88-vdW": [-0.46, 0.09, 11.9, 12.1, 12.2], "RPBE": [-1.12, 0.0, 13.0, 13.1, 13.1], "log10_prefactor": 12.9}, {"step": "PtCl2(CO)2* → PtCl2(CO)2(g)", "rev-vdW-DF2": [1.77, 1.77, -1.2, 1.9, 4.1], "r²SCAN+rVV10": [2.07, 2.07, -4.4, -0.7, 1.8], "optB88-vdW": [1.81, 1.81, -1.7, 1.5, 3.8], "RPBE": [0.18, 0.18, 13.0, 13.1, 13.1], "log10_prefactor": 17.4}], "SiH2I2*": [{"step": "SiH2I2* → SiH2I2(g)", "rev-vdW-DF2": [0.58, 0.58, 11.2, 12.1, 12.7], "r²SCAN+rVV10": [0.65, 0.65, 10.5, 11.5, 12.2], "optB88-vdW": [0.67, 0.67, 10.3, 11.3, 12.0], "RPBE": [-0.29, 0.0, 13.0, 13.1, 13.1], "log10_prefactor": 17.2}, {"step": "SiH2I2* → SiH2I* + I*", "values": "as above"}, {"step": "SiH2I2* → SiHI2* + H*", "rev-vdW-DF2": [-1.37, 0.34, 9.9, 10.3, 10.7], "r²SCAN+rVV10": [-1.63, 0.34, 9.8, 10.3, 10.6], "optB88-vdW": [-1.33, 0.46, 8.6, 9.3, 9.8], "RPBE": [-1.51, 0.47, 8.4, 9.1, 9.6], "bonds_at_the_saddle": "Si–H 1.76 Å", "log10_prefactor": 13.3}], "CO*": [{"step": "CO* → CO(g)", "values": "as above"}, {"step": "CO* → C* + O*", "rev-vdW-DF2": [0.87, 2.24, -11.6, -7.5, -4.7], "r²SCAN+rVV10": [0.71, 2.41, -13.4, -9.0, -6.0], "optB88-vdW": [0.82, 2.19, -11.1, -7.1, -4.3], "RPBE": [1.08, 2.52, -14.6, -10.0, -6.7], "bonds_at_the_saddle": "C–O 2.20 Å", "log10_prefactor": 12.2}]}, "the_precursor_alone": {"about": "One dose and purge of the precursor on the clean face at 400 °C, in rev-vdW-DF2's simulation.", "gases_given_off_less_taken_up_per_nm2": {"CO(g)": 18, "PtCl2(CO)2(g)": -8.9, "SiCl4(g)": 3.1, "SiCl2(g)": 0.16, "Cl2(g)": 0.02}, "left_on_each_nm2": {"Pt*": 7.8, "Cl*": 5.1}, "one_of_its_routes": "PtCl2(CO)2(g) → Pt* + 2 CO(g) + 2 Cl*", "steps": [{"step": "PtCl2(CO)2(g) → PtCl2(CO)2*", "values": "as above"}, {"step": "PtCl2(CO)2* → Pt(CO)2* + 2 Cl*, with no saddle by assumption", "values": "as above"}, {"step": "Pt(CO)2* → Pt(CO)* + CO*", "values": "as above"}, {"step": "Pt(CO)* → Pt* + CO*", "values": "as above"}, {"step": "CO* → CO(g)", "times": "2", "values": "as above"}]}, "by_thermodynamics": {"about": "Each reactant's most favourable overall reaction by itself or with the film, whatever its rate, among the calculated solids and this network's gases, by rev-vdW-DF2's free energy at 300 °C.", "PtCl2(CO)2": {"reaction": "4 PtSi(s) + PtCl2(CO)2(g) → 5/2 Pt2Si(s) + SiO2(s) + 2 C(s) + 1/2 SiCl4(g)", "electronic energy, and free energy at 200, 300 and 400 °C with each gas at 1 bar, in eV": {"rev-vdW-DF2": [-7.6, -6.58, -6.39, -6.19], "r²SCAN+rVV10": [-8.56, -7.54, -7.35, -7.15], "optB88-vdW": [-7.96, -6.94, -6.74, -6.54], "RPBE": [-6.26, -5.24, -5.05, -4.85]}, "agreement": "The functionals agree on the sign at 300 °C, where they differ by up to 2.30 eV, or 36% of its mean size."}, "SiH2I2": {"reaction": "SiH2I2(g) → 1/2 Si(s) + 1/2 SiI4(g) + H2(g)", "electronic energy, and free energy at 200, 300 and 400 °C with each gas at 1 bar, in eV": {"rev-vdW-DF2": [-0.11, -0.29, -0.32, -0.35], "r²SCAN+rVV10": [-0.06, -0.24, -0.27, -0.3], "optB88-vdW": [-0.1, -0.27, -0.3, -0.34], "RPBE": [0.06, -0.11, -0.14, -0.17]}, "agreement": "The functionals agree on the sign at 300 °C, where they differ by up to 0.18 eV, or 70% of its mean size."}}, "decomposition_in_the_gas": {"method": "Single points in Gaussian bases in our DFT code, on PBE0-D3(BJ) structures, for the single steps that a search with the learned potential OrbMol-v2 found likeliest. Saddles have transition-state theory's rates, and bonds that break without one a ceiling, from rejoining at every collision. The rates are for 10 Pa of the vapour in 100 Pa of N2, and are forward ones alone, so less is lost where the products rejoin. Surfaces, chains and routes of several steps aren't counted, and can be far faster. Against 5 measured rates of silanes' and aluminium alkyls' eliminations at high pressure, the rates were off by a mean factor of 18.1 in ωB97M-V, 19.8 in PBE0-D3(BJ) and 86.0 in r²SCAN-D4. As free-energy barriers, in ωB97M-V, 8 differences between them of over 0.2 eV (0.68 on average) were 29% off, and 100% had the right sign. So ωB97M-V missed our pass mark (tenfold, with differences under 50% off and 85% right in sign). No transition metal's rate was checked, nor the slowing at low pressure. These rates aren't in the simulation.", "PtCl2(CO)2": {"fastest_at_400_°C": "PtCl2(CO)2 → PtCl2(CO) + CO", "log10 of a ceiling on the calculated channels' forward rate per second at 200, 300 and 400 °C": {"ωB97M-V": [-1.7, 0.8, 2.4], "PBE0-D3(BJ)": [-3.1, -0.3, 1.5], "r²SCAN-D4": [-3.8, -0.8, 1.1], "ωB97M(2)": [-2.8, 0.0, 1.8], "CCSD(T)": [-2.1, 0.5, 2.2]}}, "SiH2I2": {"fastest_at_400_°C": "SiH2I2 → SiHI + HI", "log10 of the calculated channels' forward rate per second at 200, 300 and 400 °C": {"ωB97M-V": [-13.2, -8.7, -5.7], "PBE0-D3(BJ)": [-14.2, -9.5, -6.2], "r²SCAN-D4": [-14.1, -9.3, -6.1], "ωB97M(2)": [-13.8, -9.3, -6.1], "CCSD(T)": [-13.5, -9.0, -5.8]}}}}, "simulated_growth": {"about": "Simulated every 25 °C. Growth is the metal's atoms a nm² in the last cycle, and counts from 0.15. It's unlimited, as in chemical vapour deposition, if it's over 30 or if a dose of the precursor by itself still deposits over a quarter as much after 200 to 1,900 s of it, on the shared steps, which lack any traps or routes that this cycle's add. That deposit may then still be changing, by tenfold or more. What one reactant deposits otherwise is named at about that share, and etching is a net loss of the metal. Such rates assume an endless supply of gas. Self-limited growth needn't be saturated, since the cycle may clear the residues that stop a reactant by itself. A window is where growth is self-limited, the metal's share of the deposit is within 9 at.% of the film's, the precursor doesn't go on depositing with its residues, and no foreign solid is named. One is named only if it's favoured at the end of every dose (in unlimited growth, of the precursor's), among the elements and the incomplete set of compounds, nearly all binary, that were calculated. The face also has to hold over one atom a nm² of each of its foreign elements, even if only in whole ligands, so a solid may be favoured within a window too. Of several, the one that gains most for each of its atoms is named, though another may be more stable. Where the cycles swing, and no solid passes that test in all of them, one that passes it in over half of them is named. All four functionals put every checked deposition from a halide, a carbonyl or RuO4 too far uphill, by about half of its enthalpy's mean size, so a lack of growth, or etching, may be false even where they agree.", "doubt": "At 475 °C in rev-vdW-DF2; 525 °C in r²SCAN+rVV10; 500 °C in optB88-vdW the deposit's ratio of Si to Pt is over an eighth off 1, so some or all of it is another silicide or the metal, though it counts as PtSi. Any metal from the precursor by itself grows at this compound face's rates, though it would soon cover the face, so such growth may be false. The precursor's carbon has no sink in the model's main runs, so any that stays shuts the face, and limits the growth by assumption. A lack of deposition by the precursor alone, or a window's upper end, is therefore no sign that it's stable. In the other limit, if its carbon can also become graphite with no barrier, which may be too easy, the precursor alone first goes on depositing at 450 °C in rev-vdW-DF2. Only bare C atoms and chains become graphite, so any other fragments can jam the face, and delay that by over 100 K. Near or below the simulated amounts of Pt*, DFT's layers rebuild the face or react, so their saturation is unsure, and a real face may go on reacting.", "rev-vdW-DF2": {"°C": [100, 150, 200, 250, 300, 350, 400], "Pt in a cycle": [0, 0, 0, 0.014, 0.067, 0.3, 1.0], "Si in a cycle": [0, 0, 0, 0.0068, 0.033, 0.53], "Pt from the precursor alone, with no sink for its carbon": [0, 0, 0, 0, 0, 0, 0.042], "Pt from the precursor alone, if its residues can form solids, and its carbon graphite, with no barrier": [0, 0, 0, 0, 0, 0, 0.042], "still_changing_in_the_last_cycle": "175 and 275 °C", "C left in broken ligands by its first dose": [0, 0, 0, 0, 0, 0, 0], "at_300_°C_where_the_cycles_give_no_growth": {"left_on_each_nm2": {"I*": 5.1, "Cl*": 5.1, "H*": 0.25}, "most_limiting_step": "SiH2I2* → SiH2I* + I*, in the dose and purge of SiH2I2. Its barrier on the bare face is 0.10 eV. Made ten times faster both ways, it raises the growth a few cycles later from 0.067 to 0.2, the most of 26 tried that pile up no residue. Over the last 20 of 200 more cycles the mean growth is 0.19 with that haste, and 0.067 without."}}, "r²SCAN+rVV10": {"outcomes": {"50 to 375 °C": "no growth of PtSi", "400 to 500 °C": "self-limited growth, off the film's composition", "625 to 650 °C": "unlimited growth; a dose converts or removes nearly all of the main solid within reach, so the amounts may depend on that assumed depth"}, "°C": [100, 150, 200, 250, 300, 350, 400], "Pt in a cycle": [0, 0, 0, 0, 0.0065, 0.032, 0.16], "Si in a cycle": [0, 0, 0, 0, 0, 0.016, 0.082], "Pt from the precursor alone, with no sink for its carbon": [0, 0, 0, 0, 0, 0, 0], "Pt from the precursor alone, if its residues can form solids, and its carbon graphite, with no barrier": [0, 0, 0, 0, 0, 0, 0], "earlier_cycles_that_did_grow_where_the_last_doesn't,_if_ten_or_more": {"250 °C": 25, "275 °C": 13}, "where_the_layer_swings_from_cycle_to_cycle_so_that_the_last_ones'_mean_is_given": "425 °C", "C left in broken ligands by its first dose": [0, 0, 0, 0, 0, 0, 0], "at_375_°C_where_the_cycles_give_no_growth": {"left_on_each_nm2": {"Cl*": 5.1, "I*": 5.1, "H*": 0.41}, "most_limiting_step": "SiH2I2* → SiH2I* + I*, in the dose and purge of SiH2I2. Its barrier on the bare face is 0.08 eV. Made ten times faster both ways, it raises the growth a few cycles later from 0.074 to 0.21, the most of 28 tried that pile up no residue. Over the last 20 of 200 more cycles the mean growth is 0.2 with that haste, and 0.074 without."}}, "optB88-vdW": {"outcomes": {"50 to 325 °C": "no growth of PtSi", "350 to 475 °C": "self-limited growth, off the film's composition", "575 to 650 °C": "unlimited growth; a dose converts or removes nearly all of the main solid within reach, so the amounts may depend on that assumed depth"}, "°C": [100, 150, 200, 250, 300, 350, 400], "Pt in a cycle": [0, 0, 0, 0.0056, 0.04, 0.23, 0.88], "Si in a cycle": [0, 0, 0, 0, 0.02, 0.11, 0.44], "Pt from the precursor alone, with no sink for its carbon": [0, 0, 0, 0, 0, -0.011, 0.03], "Pt from the precursor alone, if its residues can form solids, and its carbon graphite, with no barrier": [0, 0, 0, 0, 0, -0.011, 0.03], "earlier_cycles_that_did_grow_where_the_last_doesn't,_if_ten_or_more": {"325 °C": 29}, "C left in broken ligands by its first dose": [0, 0, 0, 0, 0, 0, 0], "at_325_°C_where_the_cycles_give_no_growth": {"left_on_each_nm2": {"Cl*": 5.1, "I*": 5.1, "H*": 0.28, "Pt*": 0.1}, "most_limiting_step": "SiH2I2* → SiH2I* + I*, in the dose and purge of SiH2I2. Its barrier on the bare face is 0.15 eV. Made ten times faster both ways, it raises the growth a few cycles later from 0.1 to 0.46, the most of 30 tried that pile up no residue. Over the last 20 of 200 more cycles the mean growth is 0.33 with that haste, and 0.1 without."}}, "RPBE": {"outcomes": {"50 to 425 °C": "no growth of PtSi", "450 °C": "self-limited growth, off the film's composition", "475 to 650 °C": "unlimited growth, off the film's composition"}, "°C": [100, 150, 200, 250, 300, 350, 400], "Pt in a cycle": [0, 0, 0, 0, 0.014, 0.018, 0.054], "Si in a cycle": [-0.0085, 0, 0, 0, 0.007, 0.0091, 0.027], "Pt from the precursor alone, with no sink for its carbon": [0, 0, 0, 0, 0, 0, 0], "Pt from the precursor alone, if its residues can form solids, and its carbon graphite, with no barrier": [0, 0, 0, 0, 0, 0, 0], "still_changing_in_the_last_cycle": "125, 225, 275 and 325 to 375 °C", "where_the_film_loses_almost_only_Si,_which_can't_last": "75 to 100 °C", "C left in broken ligands by its first dose": [0, 0, 0, 0, 0, 0, 0], "at_400_°C_where_the_cycles_give_no_growth": {"left_on_each_nm2": {"Cl*": 5.0, "I*": 2.5, "Pt*": 1.1}, "most_limiting_step": "SiH2I2* → SiH2I* + I*, in the dose and purge of SiH2I2. Its barrier on the bare face is 0.14 eV. Made ten times faster both ways, it raises the growth a few cycles later from 0.054 to 0.16, the most of 16 tried that pile up no residue. Over the last 20 of 200 more cycles the mean growth is 0.16 with that haste, and 0.054 without."}}, "rev-vdW-DF2, if every adsorbate crowds every other": {"50 to 425 °C": "no growth of PtSi", "450 to 625 °C": "unlimited growth, off the film's composition", "650 °C": "unlimited growth"}, "rev-vdW-DF2, if a metal atom can join or leave the film with one halogen, as at a kink": {"50 to 300 °C": "no growth of PtSi", "325 to 450 °C": "self-limited growth, off the film's composition", "475 to 525 °C": "self-limited growth; a dose converts or removes nearly all of the main solid within reach, so the amounts may depend on that assumed depth", "550 to 650 °C": "unlimited growth; a dose converts or removes nearly all of the main solid within reach, so the amounts may depend on that assumed depth"}}, "one_simulated_cycle": {"about": "Cycle 16 of rev-vdW-DF2's simulation at 375 °C, on each nm². Only the largest amounts are given.", "doses": [{"dose": "PtCl2(CO)2", "gases_given_off_less_taken_up": {"CO(g)": 1.1, "PtCl2(CO)2(g)": -0.55, "SiCl4(g)": 0.2, "HCl(g)": 0.099, "SiCl2(g)": 0.09}, "left_after_its_purge": {"Cl*": 5.1, "I*": 5.1, "Pt*": 0.89}, "change_in_solids": {"Pt6Si5(s)": -0.052, "PtSi(s)": -0.031}}, {"dose": "SiH2I2", "gases_given_off_less_taken_up": {"SiH2I2(g)": -0.57, "I2(g)": 0.51, "H2(g)": 0.47, "HI(g)": 0.09, "I(g)": 0.035, "HCl(g)": 0.018}, "left_after_its_purge": {"Cl*": 5.1, "I*": 5.1, "H*": 0.1}, "change_in_solids": {"Pt2Si(s)": 0.27, "Pt6Si5(s)": 0.055, "PtSi(s)": 0.033}}]}, "simulated_window_up_to_400_°C": {"rev-vdW-DF2": "none", "r²SCAN+rVV10": "none", "optB88-vdW": "none", "RPBE": "none", "agreement": "No functional has one.", "rev-vdW-DF2, if every adsorbate crowds every other": "none", "rev-vdW-DF2, if the steps whose tops weren't found have no barrier": "none", "rev-vdW-DF2, if a metal atom can join or leave the film with one halogen, as at a kink": "none", "self-limited growth, without the window's other conditions": {"rev-vdW-DF2": "325 to 400 °C", "r²SCAN+rVV10": "400 °C", "optB88-vdW": "350 to 400 °C", "RPBE": "none"}}}